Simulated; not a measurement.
{"case": "Na as an interstitial at the interface of Si₀.₅Ge₀.₅ on Si(111)", "method": "The results below are calculated by density functional theory, and not measured. Each follows the name of its functional. The learned potential PET-MAD relaxed 197 starting structures. From its lowest, the roomiest holes and displacements of the best, r²SCAN in our DFT code (PAW, 500 eV, Gaussian smearing of 0.1 eV) relaxed 38 to 0.02 eV/Å on a shifted 3×3 k-mesh, and gave the listed sites' values on 9×9. The cell keeps the clean superlattice's size. HSE06, also in our DFT code, ran on the whole cell at r²SCAN's structures. Its value is its difference from r²SCAN on 3×3, added to r²SCAN's. Taking that on 2×2 instead moves the energies and shifts that are given by up to 0.01 eV. For 1 of HSE06's sites our DFT code warned that a state with a gap or unpaired electrons might lie lower, which wasn't pursued. Band edges are the bulk crystal's in the same functional, placed in the cell by the potential at its atoms. For the lower density, only each region's lowest site, and any undistorted rival of a distorted one, were relaxed again by r²SCAN in a wider cell, with spin where they had it and values on 4×4. The meshes leave a change of under about 0.03 eV between the densities unresolved. A site has spin only where a moment is given. Nothing has spin–orbit coupling.", "check_against_measurements": "Eight partition energies, of B, P and As between Si or Ge and SiGe and of Be and Zn at junctions on GaAs and InP, were compared with values worked out from measured concentrations, after scaling to the measured alloy where that differed. r²SCAN had the preferred side right in all eight and missed them by 0.05 eV (root mean square), and HSE06 by 0.07 eV, against 0.12 eV for guessing no preference. Arsenic was tested only against Ge, and the values on Si are means over two ordered alloys, of which that with 25% Ge gave P no preference. No measurement tested the segregation energies to the interface itself, the shifts, the offsets, any interstitial, any other dopant or host, or any other sort of junction.", "numerical_checks": "In 13 cases at such junctions, r²SCAN single points in VASP came within 0.02 eV of our DFT code's for one segregation energy each and any shift, and a finer k-mesh moved those by up to 0.02 eV. A longer search found no lower site for that energy. In eight more, with Li, Na, Cu, Br, Tl, Pb, Sc and Cd, r²SCAN in VASP came within 0.03 eV.", "limits": "This is one ordered interface at 0 K, with one dopant atom in each cell. It has no steps, dislocations, vacancies, clusters or second phases, which can dominate a real sample, and nothing tests whether so much of the dopant would dissolve.", "interface": "Calculated figures here are r²SCAN's, unless another method is named. The cell is a coherent (111) superlattice of 28 Å of Si and 29 Å of Si₀.₅Ge₀.₅, in the diamond structure, at r²SCAN's lattice constant of Si (a = 5.444 Å). The Si₀.₅Ge₀.₅ is compressed by 1.9% in the plane. The Si₀.₅Ge₀.₅ is an ordered stand-in for the random alloy, in which every atom has two Ge and two Si neighbours. The interfaces lie between bilayers. The atoms and the period were relaxed in r²SCAN from the ideal lattice's sites. No intermixed or stepped interface was tried, and there are no dislocations.", "definitions": "The segregation energy is that of the cell with Na on the lowest site found at the interface, less that with it on the lowest found in one side's interior, both as an interstitial. It is negative where the dopant prefers the interface, which reaches from about 3.1 Å under the boundary to 3.2 Å over it. The boundary is the height at which Si, below, meets Si₀.₅Ge₀.₅. The energies in sites count from that lowest site at the interface. Every cell is neutral and has one dopant, so in an interior too the dopants form a sheet. Its carriers can pass to the other side, 1 to 2 nm away, so that reference isn't a bulk crystal's at a set Fermi level. The shift is the rise that the dopant gives to the bands of Si₀.₅Ge₀.₅ against those of Si, from the electrostatic potential at each side's deep atoms, followed along its slope to the boundary. Only one of the cell's two interfaces is doped. An offset is the edge of Si₀.₅Ge₀.₅ less that of Si. Na was also tried in place of Ge or Si, with DFT only where the potential put that near the lowest. Sites that replace different atoms are compared at the chemical potentials that the crystals Si and SiGe set.", "warnings": ["The alloy is one ordered arrangement. In r²SCAN two such alloys on Si departed from a steady trend with Ge by about 0.1 eV in the conduction offset and 0.06 eV in donors' energies, so smaller values needn't have a random alloy's sign."], "dopant_density_in_1e14_per_cm2": 1.95, "segregation_energy_eV": {"from the interior of Si": {"r2SCAN": -0.24, "HSE06": -0.23}, "from the interior of Si₀.₅Ge₀.₅": {"r2SCAN": -0.02, "HSE06": -0.02}}, "band_offset_shift_eV": {"r2SCAN": null, "HSE06": null}, "lowest_site_at_the_interface": {"relaxed_in": "r2SCAN", "place": "the interface", "sort": "as an interstitial", "height_over_the_boundary_A": 2.9, "neighbours": "6 Ge at 2.52 to 2.85 Å and 4 Si at 2.53 to 2.84 Å"}, "partition_energy_eV": {"inside Si₀.₅Ge₀.₅ less inside Si": {"r2SCAN": -0.22, "HSE06": -0.22}}, "band_offsets_eV": {"r2SCAN": {"clean": {"valence": 0.41, "conduction": 0.07}}, "HSE06": {"clean": {"valence": 0.45, "conduction": 0.04}}}, "at_a_lower_density_in_r2SCAN": {"dopant_density_in_1e14_per_cm2": 0.65, "segregation_energy_eV": {"from the interior of Si": -0.25, "from the interior of Si₀.₅Ge₀.₅": -0.02}, "band_offset_shift_eV": null, "neighbours_at_the_interface": "6 Ge at 2.54 to 2.83 Å and 4 Si at 2.54 to 2.82 Å"}, "sites": [{"relaxed_in": "r2SCAN", "place": "the interior of Si", "sort": "as an interstitial", "height_over_the_boundary_A": -15.4, "neighbours": "10 Si at 2.49 to 2.80 Å", "counts_as_the_interface": false, "energy_eV": {"r2SCAN": 0.24, "HSE06": 0.23}}, {"relaxed_in": "r2SCAN", "place": "the interior of Si", "sort": "as an interstitial", "height_over_the_boundary_A": -12.2, "neighbours": "10 Si at 2.49 to 2.80 Å", "counts_as_the_interface": false, "energy_eV": {"r2SCAN": 0.24}}, {"relaxed_in": "r2SCAN", "place": "the interface", "sort": "as an interstitial", "height_over_the_boundary_A": -0.3, "neighbours": "7 Si at 2.51 to 2.84 Å and 3 Ge at 2.53 to 2.75 Å", "counts_as_the_interface": true, "energy_eV": {"r2SCAN": 0.11}, "band_offset_shift_eV": {"r2SCAN": null}}, {"relaxed_in": "r2SCAN", "place": "the interface", "sort": "as an interstitial", "height_over_the_boundary_A": 0.3, "neighbours": "4 Ge at 2.51 to 2.83 Å and 6 Si at 2.52 to 2.83 Å", "counts_as_the_interface": true, "energy_eV": {"r2SCAN": 0.09}, "band_offset_shift_eV": {"r2SCAN": null}}, {"relaxed_in": "r2SCAN", "place": "the interface", "sort": "as an interstitial", "height_over_the_boundary_A": 2.9, "neighbours": "6 Ge at 2.52 to 2.85 Å and 4 Si at 2.53 to 2.84 Å", "counts_as_the_interface": true, "energy_eV": {"r2SCAN": 0.0, "HSE06": 0.0}, "band_offset_shift_eV": {"r2SCAN": null, "HSE06": null}}, {"relaxed_in": "r2SCAN", "place": "the interface", "sort": "as an interstitial", "height_over_the_boundary_A": 2.9, "neighbours": "6 Ge at 2.51 to 2.86 Å and 4 Si at 2.52 to 2.86 Å", "counts_as_the_interface": true, "energy_eV": {"r2SCAN": 0.02, "HSE06": 0.03}, "band_offset_shift_eV": {"r2SCAN": null, "HSE06": null}}, {"relaxed_in": "r2SCAN", "place": "the interior of Si₀.₅Ge₀.₅", "sort": "as an interstitial", "height_over_the_boundary_A": 13.2, "neighbours": "6 Ge at 2.52 to 2.85 Å and 4 Si at 2.53 to 2.85 Å", "counts_as_the_interface": false, "energy_eV": {"r2SCAN": 0.02, "HSE06": 0.02}}, {"relaxed_in": "r2SCAN", "place": "the interior of Si₀.₅Ge₀.₅", "sort": "as an interstitial", "height_over_the_boundary_A": 15.8, "neighbours": "6 Ge at 2.52 to 2.85 Å and 4 Si at 2.53 to 2.85 Å", "counts_as_the_interface": false, "energy_eV": {"r2SCAN": 0.02}}], "change_in_an_electrons_potential_energy": {"about": "In r²SCAN, with the dopant on that lowest site: the median over the other atoms in slices of 4 Å, against the deep atoms of Si.", "height_over_the_boundary_A": [-27, -22, -17, -14, -10, -6, -2, 2, 6, 10, 15, 18, 22, 26], "eV": [-0.01, 0.01, 0.02, 0.01, 0.0, -0.1, -0.26, -0.51, -0.38, -0.2, -0.13, -0.09, -0.06, -0.03]}, "why_null": ["For r²SCAN's shift, HSE06's shift, the lower density's shift and a shift in sites: the doped cell has a partly filled band or bent bands, so that the shift depends on where it's read."], "structures": {"about": "Cartesian positions in Å, both relaxed in r²SCAN. The doped one has the lowest site at the interface, and began from PET-MAD's relaxed structure. Atoms count from 1.", "cell": [[7.6995, 0.0, 0.0], [-3.8497, 6.668, 0.0], [0.0, 0.0, 57.3353]], "boundary_z": 27.82, "clean": ["Si 3.849 0.006 0.681", "Si -1.934 3.334 0.719", "Si 1.935 3.334 0.684", "Si 0.000 -0.005 0.722", "Si 0.005 2.226 1.476", "Si -1.918 5.559 1.490", "Si 1.918 5.554 1.479", "Si 3.846 2.219 1.494", "Si 0.002 2.225 3.837", "Si -1.921 5.558 3.847", "Si 1.920 5.555 3.838", "Si 3.847 2.220 3.849", "Si 1.923 1.111 4.634", "Si 5.777 1.110 4.624", "Si 3.849 4.446 4.624", "Si 0.001 4.444 4.634", "Si 1.923 1.111 6.990", "Si 5.776 1.111 6.983", "Si 3.849 4.446 6.983", "Si 0.000 4.444 6.989", "Si 3.850 0.000 7.771", "Si -1.926 3.333 7.771", "Si 1.926 3.334 7.774", "Si -0.001 -0.001 7.773", "Si 3.849 0.000 10.129", "Si -1.926 3.333 10.129", "Si 1.925 3.334 10.131", "Si -0.001 -0.001 10.130", "Si -0.001 2.222 10.915", "Si -1.925 5.556 10.915", "Si 1.924 5.556 10.916", "Si 3.849 2.222 10.916", "Si -0.001 2.222 13.273", "Si -1.926 5.556 13.273", "Si 1.924 5.556 13.273", "Si 3.849 2.222 13.273", "Si 1.924 1.111 14.059", "Si 5.774 1.111 14.059", "Si 3.849 4.445 14.059", "Si -0.001 4.445 14.059", "Si 1.924 1.111 16.417", "Si 5.773 1.111 16.415", "Si 3.848 4.445 16.417", "Si -0.001 4.445 16.416", "Si 3.849 -0.001 17.203", "Si -1.925 3.333 17.201", "Si 1.923 3.334 17.203", "Si -0.002 0.000 17.202", "Si 3.849 -0.001 19.561", "Si -1.926 3.333 19.558", "Si 1.922 3.334 19.561", "Si -0.003 0.000 19.558", "Si -0.002 2.221 20.348", "Si -1.928 5.556 20.342", "Si 1.925 5.556 20.349", "Si 3.849 2.223 20.343", "Si -0.003 2.221 22.707", "Si -1.929 5.556 22.698", "Si 1.925 5.557 22.708", "Si 3.849 2.224 22.698", "Si 1.928 1.109 23.485", "Si 5.769 1.112 23.493", "Si 3.851 4.442 23.494", "Si -0.004 4.447 23.483", "Si 1.929 1.109 25.842", "Si 5.766 1.114 25.853", "Si 3.852 4.442 25.856", "Si -0.006 4.449 25.838", "Si 3.848 -0.005 26.650", "Si -1.917 3.334 26.647", "Si 1.914 3.334 26.613", "Si -0.001 0.005 26.610", "Si 3.831 -0.016 29.013", "Si -1.897 3.345 29.009", "Ge 1.891 3.325 29.007", "Ge 0.019 0.018 29.002", "Si -0.025 2.229 29.863", "Si -1.913 5.544 29.814", "Ge 1.910 5.573 29.867", "Ge 3.872 2.216 29.812", "Si -0.023 2.210 32.226", "Ge -1.953 5.546 32.211", "Si 1.948 5.569 32.261", "Ge 3.871 2.238 32.247", "Ge 1.904 1.124 33.081", "Si 5.791 1.102 33.052", "Si 3.832 4.455 33.085", "Ge 0.017 4.436 33.043", "Si 1.944 1.122 35.480", "Ge 5.750 1.103 35.447", "Si 3.831 4.435 35.451", "Ge 0.018 4.459 35.477", "Si 3.830 0.011 36.308", "Ge -1.947 3.348 36.316", "Si 1.943 3.324 36.272", "Ge 0.019 -0.010 36.275", "Si 3.829 -0.010 38.675", "Si -1.906 3.345 38.712", "Ge 1.901 3.325 38.669", "Ge 0.019 0.013 38.708", "Si -0.018 2.234 39.535", "Si -1.905 5.547 39.502", "Ge 1.901 5.570 39.541", "Ge 3.868 2.212 39.504", "Si -0.020 2.213 41.903", "Ge -1.947 5.548 41.898", "Si 1.943 5.567 41.938", "Ge 3.868 2.235 41.936", "Ge 1.901 1.125 42.769", "Si 5.795 1.101 42.729", "Si 3.832 4.457 42.762", "Ge 0.018 4.434 42.732", "Si 1.943 1.122 45.165", "Ge 5.753 1.102 45.126", "Si 3.831 4.436 45.129", "Ge 0.019 4.457 45.165", "Si 3.831 0.012 45.989", "Ge -1.949 3.347 45.998", "Si 1.946 3.323 45.955", "Ge 0.019 -0.012 45.961", "Si 3.830 -0.009 48.356", "Si -1.907 3.344 48.395", "Ge 1.905 3.324 48.351", "Ge 0.020 0.011 48.393", "Si -0.016 2.235 49.214", "Si -1.903 5.546 49.187", "Ge 1.900 5.569 49.220", "Ge 3.868 2.210 49.191", "Si -0.018 2.214 51.580", "Ge -1.943 5.547 51.586", "Si 1.942 5.566 51.615", "Ge 3.868 2.233 51.625", "Ge 1.897 1.125 52.456", "Si 5.800 1.098 52.406", "Si 3.830 4.459 52.439", "Ge 0.023 4.431 52.422", "Si 1.938 1.123 54.853", "Ge 5.762 1.098 54.800", "Si 3.825 4.440 54.803", "Ge 0.024 4.452 54.857", "Si 3.834 0.016 55.653", "Ge -1.958 3.345 55.661", "Si 1.955 3.322 55.658", "Ge 0.020 -0.018 55.666"], "doped": ["Si 3.846 0.008 0.674", "Si -1.937 3.336 0.712", "Si 1.932 3.335 0.678", "Si -0.003 -0.003 0.716", "Si 0.002 2.228 1.464", "Si -1.921 5.560 1.479", "Si 1.915 5.556 1.467", "Si 3.844 2.220 1.483", "Si -0.001 2.226 3.822", "Si -1.924 5.558 3.832", "Si 1.917 5.555 3.823", "Si 3.844 2.220 3.834", "Si 1.919 1.112 4.614", "Si 5.774 1.111 4.604", "Si 3.846 4.447 4.604", "Si -0.002 4.444 4.613", "Si 1.919 1.111 6.965", "Si 5.772 1.110 6.958", "Si 3.845 4.445 6.959", "Si -0.004 4.443 6.965", "Si 3.846 -0.001 7.742", "Si -1.930 3.332 7.741", "Si 1.922 3.333 7.745", "Si -0.005 -0.002 7.744", "Si 3.845 -0.002 10.096", "Si -1.931 3.331 10.094", "Si 1.921 3.332 10.097", "Si -0.006 -0.003 10.097", "Si -0.005 2.220 10.876", "Si -1.929 5.554 10.876", "Si 1.920 5.554 10.879", "Si 3.845 2.220 10.877", "Si -0.006 2.220 13.230", "Si -1.930 5.553 13.230", "Si 1.919 5.553 13.232", "Si 3.845 2.219 13.230", "Si 1.920 1.108 14.010", "Si 5.769 1.108 14.012", "Si 3.845 4.441 14.012", "Si -0.005 4.441 14.012", "Si 1.920 1.107 16.362", "Si 5.769 1.107 16.364", "Si 3.845 4.440 16.366", "Si -0.006 4.441 16.366", "Si 3.844 -0.005 17.145", "Si -1.929 3.329 17.148", "Si 1.920 3.328 17.145", "Si -0.004 -0.004 17.142", "Si 3.844 -0.005 19.498", "Si -1.928 3.328 19.502", "Si 1.919 3.327 19.499", "Si -0.004 -0.005 19.494", "Si -0.004 2.214 20.284", "Si -1.930 5.551 20.277", "Si 1.923 5.551 20.271", "Si 3.846 2.216 20.279", "Si -0.001 2.211 22.639", "Si -1.930 5.551 22.631", "Si 1.925 5.550 22.621", "Si 3.847 2.216 22.633", "Si 1.928 1.102 23.419", "Si 5.770 1.099 23.408", "Si 3.846 4.439 23.412", "Si 0.002 4.441 23.395", "Si 1.933 1.101 25.776", "Si 5.767 1.088 25.763", "Si 3.840 4.442 25.767", "Si 0.012 4.449 25.744", "Si 3.851 -0.017 26.577", "Si -1.913 3.326 26.482", "Si 1.918 3.324 26.538", "Si 0.004 -0.003 26.538", "Si 3.862 -0.046 28.932", "Si -1.873 3.347 28.817", "Ge 1.900 3.341 28.933", "Ge 0.005 0.004 28.933", "Si -0.105 2.278 29.807", "Si -1.898 5.440 29.739", "Ge 1.920 5.563 29.855", "Ge 3.990 2.252 29.731", "Si -0.058 2.227 32.253", "Ge -1.953 5.495 32.243", "Si 1.959 5.568 32.254", "Ge 3.913 2.257 32.289", "Ge 1.899 1.121 33.242", "Si 5.800 1.081 33.090", "Si 3.819 4.460 33.131", "Ge 0.042 4.439 33.079", "Si 1.954 1.126 35.610", "Ge 5.756 1.103 35.485", "Si 3.836 4.435 35.490", "Ge 0.023 4.461 35.518", "Si 3.853 0.004 36.369", "Ge -1.942 3.349 36.353", "Si 1.950 3.343 36.332", "Ge 0.014 -0.019 36.337", "Si 3.840 -0.009 38.728", "Si -1.899 3.350 38.748", "Ge 1.904 3.335 38.724", "Ge 0.020 0.016 38.768", "Si -0.016 2.241 39.578", "Si -1.899 5.549 39.542", "Ge 1.906 5.574 39.601", "Ge 3.876 2.217 39.542", "Si -0.016 2.219 41.940", "Ge -1.943 5.551 41.935", "Si 1.949 5.573 41.989", "Ge 3.873 2.241 41.973", "Ge 1.905 1.129 42.799", "Si 5.799 1.108 42.766", "Si 3.838 4.461 42.799", "Ge 0.022 4.438 42.771", "Si 1.946 1.127 45.192", "Ge 5.755 1.108 45.158", "Si 3.835 4.440 45.160", "Ge 0.020 4.462 45.199", "Si 3.833 0.018 46.015", "Ge -1.947 3.352 46.027", "Si 1.949 3.328 45.980", "Ge 0.023 -0.006 45.985", "Si 3.830 -0.004 48.377", "Si -1.906 3.349 48.419", "Ge 1.906 3.328 48.372", "Ge 0.021 0.016 48.414", "Si -0.015 2.239 49.231", "Si -1.902 5.551 49.205", "Ge 1.901 5.573 49.235", "Ge 3.869 2.214 49.209", "Si -0.018 2.218 51.592", "Ge -1.944 5.551 51.598", "Si 1.941 5.570 51.626", "Ge 3.868 2.236 51.638", "Ge 1.896 1.129 52.464", "Si 5.800 1.102 52.413", "Si 3.829 4.464 52.446", "Ge 0.023 4.435 52.429", "Si 1.936 1.126 54.856", "Ge 5.760 1.100 54.803", "Si 3.824 4.443 54.805", "Ge 0.022 4.455 54.859", "Si 3.832 0.019 55.651", "Ge -1.960 3.348 55.658", "Si 1.954 3.325 55.656", "Ge 0.018 -0.015 55.664", "Na 1.957 1.113 30.694"]}, "run_times": ["r²SCAN relaxation in our DFT code, 39 runs (144 to 145 atoms): 88 to 352 s each on 16 vCPUs (AMD EPYC, Intel Xeon).", "search of the dopant's sites with the learned potential PET-MAD (144 atoms): 531 s on 16 vCPUs (AMD EPYC).", "r²SCAN single point in our DFT code, 18 runs (2 to 145 atoms): 4 to 172 s each on 16 vCPUs (AMD EPYC).", "r²SCAN single point in our DFT code, 9 runs (144 to 145 atoms): 152 to 300 s each on 32 vCPUs (AMD EPYC, Intel Xeon).", "HSE06 single point in our DFT code, 5 runs (144 to 145 atoms): 117 to 154 s each on 32 vCPUs (AMD EPYC, Intel Xeon).", "HSE06 single point in our DFT code, 5 runs (144 to 145 atoms): 98 to 123 s each on 16 vCPUs (AMD EPYC).", "r²SCAN relaxation in our DFT code, 4 runs (432 to 433 atoms): 217 to 434 s each on 32 vCPUs (AMD EPYC).", "r²SCAN single point in our DFT code, 4 runs (432 to 433 atoms): 240 to 541 s each on 60 vCPUs (Intel Xeon).", "r²SCAN band edges of a bulk crystal in our DFT code, 4 runs (2 to 8 atoms): 4 to 33 s each on 16 vCPUs (AMD EPYC).", "HSE06 band edges of a bulk crystal in our DFT code, 2 runs (2 to 8 atoms): 6 to 48 s each on 16 vCPUs (AMD EPYC)."]}